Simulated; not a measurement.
{"formula": "HfCoSb", "space_group": "F-43m", "property": "relaxed structure and ground state", "method": {"name": "vdW-DF3-opt2", "program": "VASP 6.6.1", "in_general": "The crystal is relaxed with density functional theory in VASP, a plane-wave PAW code, using vdW-DF3-opt2, a nonlocal van der Waals functional, with spin. DFT starts from a learned potential's guess (PET-MAD or PET-OMat) where that lies near the starting structure, and from the starting structure too where the guess goes far. A few collinear magnetic orders are tried wherever a moment survives, and the relaxation keeps the starting symmetry unless such an order lowers it. All this is at 0 K, for perfectly ordered crystals, without zero-point energy, spin–orbit coupling or a Hubbard U. VASP gives the energies, forces and stresses, and our own optimiser moves the atoms and the cell, with the stress corrected for the finite cutoff."}, "values": {"volume_Å3_per_atom": 18.23, "density_g_per_cm3": 10.91, "formation_energy_eV_per_atom": -0.706, "band_gap_eV": 1.13, "least_direct_gap_eV": 1.88, "magnetic_order": "none"}, "structure": {"cell": {"a": 6.025}, "sites": [["Hf", "4a", 0, 0, 0], ["Co", "4c", 0.25, 0.25, 0.25], ["Sb", "4b", 0.5, 0.5, 0.5]], "relaxed_in": "vdW-DF3-opt2", "starting_structure": "a calculated one from the Open Quantum Materials Database", "before_relaxation": {"space_group": "F-43m", "cell": {"a": 6.026}, "sites": [["Hf", "4a", 0, 0, 0], ["Co", "4c", 0.25, 0.25, 0.25], ["Sb", "4b", 0.5, 0.5, 0.5]]}}, "notes_on_the_results": {"notes": ["Relaxed HfCoSb: space group F-43m, 3 atoms in the primitive cell, 18.23 Å³ per atom, 10.91 g/cm³", "Neighbours: Hf has 4 Co at 2.61 Å and 6 Sb at 3.01 Å. Co has 4 Sb at 2.61 Å and 4 Hf at 2.61 Å. Sb has 4 Co at 2.61 Å and 6 Hf at 3.01 Å.", "Formation energy: −0.706 eV per atom, from hcp Hf (space group P6_3/mmc), ferromagnetic hcp Co (space group P6_3/mmc) and rhombohedral Sb (space group R-3m).", "Magnetism: no moments survive from a start with parallel spins.", "Band gap (vdW-DF3-opt2): 1.13 eV, indirect, from L to X. The least direct gap is 1.88 eV, at a point near k = (0.99, 0.11, 0). Here k is in the reciprocal axes of the conventional cell."]}, "run_times": {"this_calculation": ["The learned potential PET-OMat, first guess at the structure, which DFT may not use (3 atoms): 12 s on 4 vCPUs (AMD EPYC).", "VASP, vdW-DF3-opt2 single point, 2 runs (3 atoms): 20 s (5×5×5 k-mesh, spin-polarised, light settings) and 23 s (7×7×7 k-mesh) on 16 vCPUs (AMD EPYC).", "The learned potential PET-OMat, finite-difference Hessian to precondition DFT's relaxation (3 atoms): 9 s on 4 vCPUs (AMD EPYC).", "VASP, vdW-DF3-opt2 relaxation (3 atoms, 5×5×5 k-mesh, 2 steps): 44 s on 16 vCPUs (AMD EPYC).", "VASP, vdW-DF3-opt2 single point with band energies (3 atoms, 6×6×6 k-mesh, bands at 133 k-points): 47 s on 16 vCPUs (AMD EPYC).", "Together these used 37 vCPU-minutes."]}}